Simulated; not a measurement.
{"pair": "F–Re", "atomic_numbers": [9, 75], "series": ["Short-range repulsion between F and another atom", "Short-range repulsion between Re and another atom"], "about": "The energy of two neutral atoms as they're pushed together, over that of the separate atoms in the same method. It sets how an ion scatters and slows in plasma etching, sputtering and implantation. Each value is that of the lowest electronic state found with the nuclei at rest. A real collision can be too fast to stay in that state, and can eject electrons, and in a solid the neighbours change the last few eV.", "method": "All-electron calculations in PySCF, spin-unrestricted, with scalar relativity (spin-free X2C), Gaussian nuclei, density fitting and no spin–orbit coupling. The basis is Dyall's uncontracted all-electron triple-zeta one, to which we added even-tempered diffuse functions, and d and f functions in its gaps. It has no counterpoise correction. Of the functionals, r²SCAN is the main one, and only ωB97M-V has a term for dispersion.", "search": "At each distance r²SCAN searched the spins and the numbers of filled σ, π, δ and φ orbitals, in the like double-zeta basis, with real orbitals and the symmetry C2v. It moved one electron at a time, tried the neighbouring distances' configurations and orbitals, and tried opposite spins on the two atoms. The other methods ranked up to twelve of its configurations within 2 eV of its lowest, in that basis. Its own lowest few and each of theirs were then run in the triple-zeta basis, where each method gives its lowest. They all start from r²SCAN's orbitals, so they can miss a state that it puts higher or lacks, as where Hartree–Fock would part the two spins further, or slide into another of the same symmetry. No solution's stability was tested, so one may be a saddle point, and too high. For each free atom, up to eight within 2 eV were run in every method. A d-block atom was also run from every high-spin filling of its s and d orbitals, and of their hybrids. Under about 100 eV, Hartree–Fock then made a like search of its own for the pair, and gives the lower of its two results. MP2 and CCSD(T) weren't run on that search's states.", "correlated_methods": "CCSD(T) is unrestricted MP2 in the triple-zeta basis, plus the difference between CCSD(T) and MP2 in the double-zeta one, without its highest empty orbitals. For the pair it's the lowest over the configurations that are lowest in r²SCAN, ωB97M-V or MP2. A run with an amplitude over 0.6 has broken down, and isn't counted, for the pair or for an atom. CCSD(T) also needs the same Hartree–Fock determinant in both bases. So under 100 eV it isn't given where a jump in the difference between their MP2 correlation energies suggests otherwise, as at about 0.2% of points. MP2 and CCSD(T) correlate the outer 36 of the 84 electrons, and are given only at distances where a gap still lies between those and the rest. In MP2 tests of four heavy pairs that freeze shallow shells, that raised the repulsion by up to 4% at 20 to 110 eV, and by up to 16% at a few eV.", "formulas": "ZBL, Kr–C and Molière aren't calculations of this pair. They're the general screened Coulomb formulas that simulators of sputtering and implantation use, with the last two on Firsov's screening length, as in SDTrimSP's manual (Mutzke et al., report IPP 2019-02).", "numerical_checks": "A sample of 89 pairs was searched again, about twice as widely. Atoms with open d shells are the hardest to search, and there is one such atom in 39 of those pairs, and two in 14. Of the sample's 1845 distances, the second search was over 0.05 eV lower at 5 (at worst by 0.08 eV, for Mg–La at 2.2 Å, or 4% of its energy of 2.11 eV), and the first at 4 (at worst by 0.12 eV, for Br–Zr at 2 Å, or 7.1% of its energy of -1.67 eV). At 24 test geometries of 12 pairs, a much finer grid, exact integrals on the same density, and dropping fewer nearly dependent functions each moved r²SCAN's repulsion by at most 0.004 eV, and at most 0.7%.", "lab_check": "This sort of pair hasn't been checked against measurements, which we have only for pairs of noble gases. Pairs of noble gases missed our check against 26 curves of 14 pairs, which were fitted to the scattering of fast beams between 1954 and 1974, and mostly come from one review (Leonas, Sov. Phys. Usp. 15, 266 (1973)). At the middles of those curves, from 0.4 to 78 eV, r²SCAN's closest approach is off by a mean 5.4% (the mark was 5%, the signed mean is +3.7% and the worst 13%), CCSD(T)'s by 5.4% and the ZBL formula's by 9.7%. In its changes between pairs, of a mean 0.61 Å, r²SCAN is off by 21% (the mark was a third), with the right sign in 219 of the 222 over 0.1 Å.", "doubts": ["All the methods lack spin–orbit coupling, which is strong in Re. In rough tests of six pairs with W, Pt, Pb or Bi (smeared r²SCAN without spin, in the double-zeta basis), it raised the repulsion by 8 to 48% at 2 to 5 eV, and moved it by up to 5% near 35 eV, and by at most 0.6% over 200 eV. So the last few eV are probably too low, and the free atom's spin needn't be the real one's."], "free_atoms_in_r²SCAN": {"F": {"spin": 1, "highest_filled_level_eV": -10.77}, "Re": {"spin": 5, "highest_filled_level_eV": -4.91}}, "energies_eV": [{"distance_Å": 0.2, "r²SCAN": 10505.5, "LDA": 10496.4, "PBE0": 10503.4, "ωB97M-V": 10505.3, "Hartree–Fock": 10500.9, "MP2": 10500.6, "CCSD(T)": 10501.0, "ZBL": 11695.4, "Kr–C": 10973.8, "Molière": 10723.0}, {"distance_Å": 0.25, "r²SCAN": 6455.6, "LDA": 6446.7, "PBE0": 6454.7, "ωB97M-V": 6457.1, "Hartree–Fock": 6455.5, "ZBL": 7176.1, "Kr–C": 6739.7, "Molière": 6768.8}, {"distance_Å": 0.3, "r²SCAN": 4164.6, "LDA": 4156.6, "PBE0": 4164.2, "ωB97M-V": 4166.4, "Hartree–Fock": 4167.7, "MP2": 4162.6, "CCSD(T)": 4164.3, "ZBL": 4663.0, "Kr–C": 4382.6, "Molière": 4565.6}, {"distance_Å": 0.35, "r²SCAN": 2765.9, "LDA": 2759.4, "PBE0": 2765.5, "ωB97M-V": 2767.1, "Hartree–Fock": 2767.8, "MP2": 2762.1, "CCSD(T)": 2764.0, "ZBL": 3162.0, "Kr–C": 2968.3, "Molière": 3222.2}, {"distance_Å": 0.4, "r²SCAN": 1906.1, "LDA": 1900.2, "PBE0": 1905.7, "ωB97M-V": 1907.1, "Hartree–Fock": 1908.1, "MP2": 1902.2, "CCSD(T)": 1904.1, "ZBL": 2216.8, "Kr–C": 2074.2, "Molière": 2347.5}, {"distance_Å": 0.45, "r²SCAN": 1355.5, "LDA": 1350.0, "PBE0": 1355.3, "ωB97M-V": 1356.7, "Hartree–Fock": 1358.2, "MP2": 1352.1, "CCSD(T)": 1353.9, "ZBL": 1596.3, "Kr–C": 1486.1, "Molière": 1749.7}, {"distance_Å": 0.5, "r²SCAN": 984.0, "LDA": 978.9, "PBE0": 983.8, "ωB97M-V": 985.2, "Hartree–Fock": 987.2, "MP2": 981.1, "CCSD(T)": 982.7, "ZBL": 1175.1, "Kr–C": 1087.1, "Molière": 1326.2}, {"distance_Å": 0.6, "r²SCAN": 531.6, "LDA": 527.5, "PBE0": 531.6, "ωB97M-V": 532.8, "Hartree–Fock": 535.0, "MP2": 529.3, "CCSD(T)": 530.9, "ZBL": 670.5, "Kr–C": 611.7, "Molière": 789.6}, {"distance_Å": 0.7, "r²SCAN": 293.0, "LDA": 289.1, "PBE0": 292.8, "ωB97M-V": 293.7, "Hartree–Fock": 296.3, "MP2": 290.7, "CCSD(T)": 292.0, "ZBL": 403.1, "Kr–C": 362.6, "Molière": 485.6}, {"distance_Å": 0.8, "r²SCAN": 165.6, "LDA": 162.2, "PBE0": 165.5, "ωB97M-V": 166.2, "Hartree–Fock": 169.0, "MP2": 163.9, "CCSD(T)": 165.0, "ZBL": 251.9, "Kr–C": 223.5, "Molière": 305.4}, {"distance_Å": 0.9, "r²SCAN": 95.72, "LDA": 92.59, "PBE0": 95.63, "ωB97M-V": 96.22, "Hartree–Fock": 99.46, "MP2": 94.52, "CCSD(T)": 95.44, "ZBL": 162.2, "Kr–C": 141.9, "Molière": 195.2}, {"distance_Å": 1.0, "r²SCAN": 55.57, "LDA": 52.58, "PBE0": 55.53, "ωB97M-V": 56.02, "Hartree–Fock": 59.74, "MP2": 54.72, "CCSD(T)": 55.58, "ZBL": 107.0, "Kr–C": 92.05, "Molière": 126.4}, {"distance_Å": 1.1, "r²SCAN": 31.52, "LDA": 28.65, "PBE0": 31.52, "ωB97M-V": 31.92, "Hartree–Fock": 36.0, "MP2": 30.88, "CCSD(T)": 31.68, "ZBL": 72.1, "Kr–C": 60.75, "Molière": 82.67}, {"distance_Å": 1.2, "r²SCAN": 16.9, "LDA": 14.18, "PBE0": 16.94, "ωB97M-V": 17.24, "Hartree–Fock": 21.49, "MP2": 16.41, "CCSD(T)": 17.11, "ZBL": 49.47, "Kr–C": 40.62, "Molière": 54.52}, {"distance_Å": 1.3, "r²SCAN": 8.142, "LDA": 5.601, "PBE0": 8.221, "ωB97M-V": 8.43, "Hartree–Fock": 12.54, "MP2": 7.79, "CCSD(T)": 8.324, "ZBL": 34.51, "Kr–C": 27.45, "Molière": 36.21}, {"distance_Å": 1.4, "r²SCAN": 2.71, "LDA": 0.751, "PBE0": 2.969, "ωB97M-V": 3.159, "Hartree–Fock": 5.926, "MP2": 2.871, "CCSD(T)": 3.228, "ZBL": 24.44, "Kr–C": 18.69, "Molière": 24.19}, {"distance_Å": 1.5, "r²SCAN": -1.027, "LDA": -2.572, "PBE0": -0.783, "ωB97M-V": -0.645, "Hartree–Fock": 1.97, "MP2": -0.811, "CCSD(T)": -0.492, "ZBL": 17.55, "Kr–C": 12.82, "Molière": 16.24}, {"distance_Å": 1.6, "r²SCAN": -3.09, "LDA": -4.502, "PBE0": -2.833, "ωB97M-V": -2.746, "Hartree–Fock": -0.263, "MP2": -2.8, "CCSD(T)": -2.599, "ZBL": 12.76, "Kr–C": 8.838, "Molière": 10.96}], "closest_approach": {"about": "The turning point of a head-on collision with that energy in the centre-of-mass frame, by interpolating each method's energies.", "values": [{"energy_eV": 1, "distance_Å": {"r²SCAN": 1.44, "LDA": 1.394, "PBE0": 1.446, "ωB97M-V": 1.451, "Hartree–Fock": 1.53, "MP2": 1.445, "CCSD(T)": 1.454, "ZBL": 2.54, "Kr–C": 2.207, "Molière": 2.227}, "formulas'_errors_in_%_of_r²SCAN's_distance": {"ZBL": 76.4, "Kr–C": 53.3, "Molière": 54.6}, "of_the_methods_but_Hartree–Fock": {"spread_in_%_of_r²SCAN's_distance": 4.2, "against_ZBL": "all stop the atoms closer together"}}, {"energy_eV": 3, "distance_Å": {"r²SCAN": 1.394, "LDA": 1.348, "PBE0": 1.399, "ωB97M-V": 1.404, "Hartree–Fock": 1.47, "MP2": 1.397, "CCSD(T)": 1.405, "ZBL": 2.105, "Kr–C": 1.897, "Molière": 1.936}, "formulas'_errors_in_%_of_r²SCAN's_distance": {"ZBL": 51.0, "Kr–C": 36.1, "Molière": 38.9}, "of_the_methods_but_Hartree–Fock": {"spread_in_%_of_r²SCAN's_distance": 4.1, "against_ZBL": "all stop the atoms closer together"}}, {"energy_eV": 10, "distance_Å": {"r²SCAN": 1.274, "LDA": 1.242, "PBE0": 1.275, "ωB97M-V": 1.278, "Hartree–Fock": 1.334, "MP2": 1.269, "CCSD(T)": 1.276, "ZBL": 1.679, "Kr–C": 1.567, "Molière": 1.623}, "formulas'_errors_in_%_of_r²SCAN's_distance": {"ZBL": 31.8, "Kr–C": 22.9, "Molière": 27.4}, "of_the_methods_but_Hartree–Fock": {"spread_in_%_of_r²SCAN's_distance": 2.8, "against_ZBL": "all stop the atoms closer together"}}, {"energy_eV": 30, "distance_Å": {"r²SCAN": 1.108, "LDA": 1.093, "PBE0": 1.108, "ωB97M-V": 1.111, "Hartree–Fock": 1.136, "MP2": 1.105, "CCSD(T)": 1.109, "ZBL": 1.34, "Kr–C": 1.277, "Molière": 1.346}, "formulas'_errors_in_%_of_r²SCAN's_distance": {"ZBL": 20.9, "Kr–C": 15.2, "Molière": 21.5}, "of_the_methods_but_Hartree–Fock": {"spread_in_%_of_r²SCAN's_distance": 1.6, "against_ZBL": "all stop the atoms closer together"}}, {"energy_eV": 100, "distance_Å": {"r²SCAN": 0.892, "LDA": 0.886, "PBE0": 0.892, "ωB97M-V": 0.893, "Hartree–Fock": 0.899, "MP2": 0.89, "CCSD(T)": 0.891, "ZBL": 1.017, "Kr–C": 0.981, "Molière": 1.055}, "formulas'_errors_in_%_of_r²SCAN's_distance": {"ZBL": 14.0, "Kr–C": 9.9, "Molière": 18.3}, "of_the_methods_but_Hartree–Fock": {"spread_in_%_of_r²SCAN's_distance": 0.7, "against_ZBL": "all stop the atoms closer together"}}, {"energy_eV": 300, "distance_Å": {"r²SCAN": 0.696, "LDA": 0.694, "PBE0": 0.696, "ωB97M-V": 0.696, "Hartree–Fock": 0.698, "MP2": 0.695, "CCSD(T)": 0.695, "ZBL": 0.762, "Kr–C": 0.738, "Molière": 0.804}, "formulas'_errors_in_%_of_r²SCAN's_distance": {"ZBL": 9.5, "Kr–C": 6.1, "Molière": 15.5}, "of_the_methods_but_Hartree–Fock": {"spread_in_%_of_r²SCAN's_distance": 0.4, "against_ZBL": "all stop the atoms closer together"}}, {"energy_eV": 1000, "distance_Å": {"r²SCAN": 0.4975, "LDA": 0.4967, "PBE0": 0.4974, "ωB97M-V": 0.4977, "Hartree–Fock": 0.498, "MP2": 0.497, "CCSD(T)": 0.4973, "ZBL": 0.528, "Kr–C": 0.514, "Molière": 0.553}, "formulas'_errors_in_%_of_r²SCAN's_distance": {"ZBL": 6.1, "Kr–C": 3.3, "Molière": 11.3}, "of_the_methods_but_Hartree–Fock": {"spread_in_%_of_r²SCAN's_distance": 0.2, "against_ZBL": "all stop the atoms closer together"}}, {"energy_eV": 3000, "distance_Å": {"r²SCAN": 0.3397, "LDA": 0.3394, "PBE0": 0.3397, "ωB97M-V": 0.3397, "Hartree–Fock": 0.3398, "MP2": 0.3396, "CCSD(T)": 0.3396, "ZBL": 0.3571, "Kr–C": 0.3486, "Molière": 0.3609}, "formulas'_errors_in_%_of_r²SCAN's_distance": {"ZBL": 5.1, "Kr–C": 2.6, "Molière": 6.2}, "of_the_methods_but_Hartree–Fock": {"spread_in_%_of_r²SCAN's_distance": 0.1, "against_ZBL": "all stop the atoms closer together"}}]}, "momentum_transfer_cross_section": {"about": "The classical scattering integral of 1 − cos θ over the impact area, at that energy in the centre-of-mass frame, by our own quadrature. A calculated curve counts only where it's positive, so the pair's attraction is left out. The nuclear stopping is the energy that the moving atom loses to one at rest, integrated over the impact area, and so is that area times half its loss in a head-on collision. It's for the elements' mean masses, and leaves out electronic stopping.", "values": [{"energy_eV": 100, "area_Å²": {"r²SCAN": 2.91, "LDA": 2.86, "PBE0": 2.91, "ωB97M-V": 2.91, "Hartree–Fock": 2.98, "MP2": 2.89, "CCSD(T)": 2.9, "ZBL": 3.85, "Kr–C": 3.57, "Molière": 4.07}, "formulas'_errors_in_%_of_r²SCAN's_area": {"ZBL": 32.5, "Kr–C": 22.7, "Molière": 40.1}, "nuclear_stopping": {"F on Re": {"energy_in_the_laboratory_eV": 110, "eV_Å²": {"r²SCAN": 53.8, "ZBL": 71.3}}, "Re on F": {"energy_in_the_laboratory_eV": 1080, "eV_Å²": {"r²SCAN": 528.0, "ZBL": 699.0}}}}, {"energy_eV": 300, "area_Å²": {"r²SCAN": 1.82, "LDA": 1.81, "PBE0": 1.82, "ωB97M-V": 1.82, "Hartree–Fock": 1.83, "MP2": 1.81, "CCSD(T)": 1.82, "ZBL": 2.23, "Kr–C": 2.09, "Molière": 2.47}, "formulas'_errors_in_%_of_r²SCAN's_area": {"ZBL": 22.6, "Kr–C": 15.0, "Molière": 35.4}, "nuclear_stopping": {"F on Re": {"energy_in_the_laboratory_eV": 331, "eV_Å²": {"r²SCAN": 101.0, "ZBL": 124.0}}, "Re on F": {"energy_in_the_laboratory_eV": 3240, "eV_Å²": {"r²SCAN": 991.0, "ZBL": 1220.0}}}}, {"energy_eV": 1000, "area_Å²": {"r²SCAN": 0.98, "LDA": 0.977, "PBE0": 0.98, "ωB97M-V": 0.981, "Hartree–Fock": 0.981, "MP2": 0.978, "CCSD(T)": 0.979, "ZBL": 1.12, "Kr–C": 1.06, "Molière": 1.25}, "formulas'_errors_in_%_of_r²SCAN's_area": {"ZBL": 14.2, "Kr–C": 8.0, "Molière": 27.4}, "nuclear_stopping": {"F on Re": {"energy_in_the_laboratory_eV": 1102, "eV_Å²": {"r²SCAN": 181.0, "ZBL": 207.0}}, "Re on F": {"energy_in_the_laboratory_eV": 10801, "eV_Å²": {"r²SCAN": 1780.0, "ZBL": 2030.0}}}}, {"energy_eV": 3000, "area_Å²": {"r²SCAN": 0.485, "LDA": 0.484, "PBE0": 0.485, "ωB97M-V": 0.485, "Hartree–Fock": 0.485, "MP2": 0.484, "CCSD(T)": 0.485, "ZBL": 0.539, "Kr–C": 0.513, "Molière": 0.575}, "formulas'_errors_in_%_of_r²SCAN's_area": {"ZBL": 11.1, "Kr–C": 5.8, "Molière": 18.5}, "nuclear_stopping": {"F on Re": {"energy_in_the_laboratory_eV": 3306, "eV_Å²": {"r²SCAN": 269.0, "ZBL": 299.0}}, "Re on F": {"energy_in_the_laboratory_eV": 32404, "eV_Å²": {"r²SCAN": 2640.0, "ZBL": 2930.0}}}}]}, "electronic_states": {"about": "In r²SCAN. The screening is the energy as a share of the bare nuclei's repulsion. The spin is the excess of electrons with one spin over those with the other, or 2S. Where S² is well over S(S + 1), the determinant mixes several spin states, and its spin needn't be the true ground state's. Other methods' spins are given where their lowest configuration's differs. A dipole is positive if the second atom's end is. The next configuration's energy is over the lowest's, and is given only where one that was run lies within 1 eV. It has to differ in its numbers of σ, π, δ or φ electrons, or of doubly filled orbitals.", "values": [{"distance_Å": 0.2, "screening": 0.216, "electrons": "30 σ, 34 π, 16 δ, 4 φ", "spin": 2, "S²": 2.03, "highest_filled_level_eV": -5.08, "dipole_D": -0.3, "starts_tried": 11}, {"distance_Å": 0.25, "screening": 0.166, "electrons": "30 σ, 34 π, 16 δ, 4 φ", "spin": 2, "S²": 2.03, "highest_filled_level_eV": -5.16, "dipole_D": -0.91, "starts_tried": 12}, {"distance_Å": 0.3, "screening": 0.129, "electrons": "30 σ, 34 π, 16 δ, 4 φ", "spin": 2, "S²": 2.05, "highest_filled_level_eV": -4.63, "dipole_D": 0.22, "starts_tried": 10}, {"distance_Å": 0.35, "screening": 0.0996, "electrons": "30 σ, 34 π, 16 δ, 4 φ", "spin": 2, "S²": 2.01, "highest_filled_level_eV": -4.12, "dipole_D": 2.16, "next_configuration_eV": 0.19, "starts_tried": 11}, {"distance_Å": 0.4, "screening": 0.0784, "electrons": "31 σ, 33 π, 16 δ, 4 φ", "spin": 2, "S²": 2.01, "highest_filled_level_eV": -4.15, "dipole_D": -0.1, "next_configuration_eV": 0.0, "starts_tried": 11}, {"distance_Å": 0.45, "screening": 0.0628, "electrons": "31 σ, 33 π, 16 δ, 4 φ", "spin": 2, "S²": 2.01, "highest_filled_level_eV": -4.13, "dipole_D": -0.69, "next_configuration_eV": 0.2, "starts_tried": 12}, {"distance_Å": 0.5, "screening": 0.0506, "electrons": "31 σ, 33 π, 16 δ, 4 φ", "spin": 2, "S²": 2.01, "highest_filled_level_eV": -3.96, "dipole_D": -1.83, "next_configuration_eV": 0.59, "starts_tried": 12}, {"distance_Å": 0.6, "screening": 0.0328, "electrons": "31 σ, 33 π, 16 δ, 4 φ", "spin": 2, "S²": 2.01, "highest_filled_level_eV": -3.43, "dipole_D": -2.71, "next_configuration_eV": 0.87, "starts_tried": 12}, {"distance_Å": 0.7, "screening": 0.0211, "electrons": "32 σ, 32 π, 16 δ, 4 φ", "spin": 0, "S²": 0.0, "highest_filled_level_eV": -3.84, "dipole_D": -4.65, "spin_in_other_methods": {"Hartree–Fock": 2}, "next_configuration_eV": 0.51, "starts_tried": 9}, {"distance_Å": 0.8, "screening": 0.0136, "electrons": "32 σ, 32 π, 16 δ, 4 φ", "spin": 0, "S²": 0.0, "highest_filled_level_eV": -4.15, "dipole_D": -4.72, "starts_tried": 8}, {"distance_Å": 0.9, "screening": 0.00886, "electrons": "32 σ, 32 π, 16 δ, 4 φ", "spin": 0, "S²": 0.0, "highest_filled_level_eV": -4.46, "dipole_D": -4.2, "starts_tried": 12}, {"distance_Å": 1.0, "screening": 0.00572, "electrons": "32 σ, 32 π, 16 δ, 4 φ", "spin": 0, "S²": 0.0, "highest_filled_level_eV": -4.73, "dipole_D": -3.38, "starts_tried": 11}, {"distance_Å": 1.1, "screening": 0.00357, "electrons": "32 σ, 32 π, 16 δ, 4 φ", "spin": 0, "S²": 0.0, "highest_filled_level_eV": -4.39, "dipole_D": -2.54, "starts_tried": 11}, {"distance_Å": 1.2, "screening": 0.00209, "electrons": "32 σ, 32 π, 16 δ, 4 φ", "spin": 0, "S²": 0.0, "highest_filled_level_eV": -4.25, "dipole_D": -1.8, "starts_tried": 16}, {"distance_Å": 1.3, "screening": 0.00109, "electrons": "32 σ, 32 π, 16 δ, 4 φ", "spin": 0, "S²": 0.0, "highest_filled_level_eV": -4.24, "dipole_D": -1.13, "spin_in_other_methods": {"Hartree–Fock": 4}, "next_configuration_eV": 0.27, "starts_tried": 19}, {"distance_Å": 1.4, "screening": 0.00039, "electrons": "32 σ, 33 π, 15 δ, 4 φ", "spin": 2, "S²": 2.01, "highest_filled_level_eV": -4.48, "dipole_D": -0.79, "spin_in_other_methods": {"LDA": 0, "PBE0": 4, "ωB97M-V": 4, "Hartree–Fock": 4, "MP2": 0, "CCSD(T)": 0}, "next_configuration_eV": 0.04, "starts_tried": 22}, {"distance_Å": 1.5, "screening": -0.000158, "electrons": "32 σ, 34 π, 14 δ, 4 φ", "spin": 4, "S²": 6.03, "highest_filled_level_eV": -4.8, "dipole_D": -0.14, "next_configuration_eV": 0.53, "starts_tried": 17}, {"distance_Å": 1.6, "screening": -0.000509, "electrons": "32 σ, 34 π, 14 δ, 4 φ", "spin": 4, "S²": 6.03, "highest_filled_level_eV": -4.87, "dipole_D": 0.58, "next_configuration_eV": 0.68, "starts_tried": 17}]}, "convergence_with_the_basis": [{"distance_Å": 0.35, "r²SCAN_eV": {"double_zeta": 2789.9, "triple_zeta": 2765.9, "quadruple_zeta": 2763.3}, "triple_over_quadruple_in_%": 0.1}, {"distance_Å": 0.7, "r²SCAN_eV": {"double_zeta": 299.5, "triple_zeta": 293.0, "quadruple_zeta": 292.0}, "triple_over_quadruple_in_%": 0.3}, {"distance_Å": 1.1, "r²SCAN_eV": {"double_zeta": 32.33, "triple_zeta": 31.52, "quadruple_zeta": 31.3}, "triple_over_quadruple_in_%": 0.7}, {"distance_Å": 1.4, "r²SCAN_eV": {"double_zeta": 2.93, "triple_zeta": 2.71, "quadruple_zeta": 2.639}, "triple_over_quadruple_in_%": 2.7}], "against_VASP": {"about": "How close VASP's PAW files can come. These are other runs than those above: r²SCAN without spin and with Fermi smearing of 0.3 eV, for the pair and its atoms, so that both codes treat spin and occupations alike. The values are free energies. VASP had its PBE-made files, a cubic box of 11 Å and the stated cutoff. Its error is against PySCF with all electrons, and includes those of its frozen cores, its overlapping spheres, its cutoff and its box, and that of PySCF's basis. The box's reached 3.5% in tests with Cs, at 3 eV. VASP's error is given as a percentage only where the all-electron repulsion is over 3 eV. A null is a run that didn't converge or finish, as VASP's may not where its spheres overlap far.", "values": [{"distance_Å": 0.8, "all_electrons_eV": 162.0, "VASP_eV": {"F and Re at 400 eV": 141.8, "F and Re_pv at 400 eV": 232.2, "F_h_GW and Re_sv_GW at 900 eV": 167.3}, "error_in_%": {"F and Re at 400 eV": -12.5, "F and Re_pv at 400 eV": 43.3, "F_h_GW and Re_sv_GW at 900 eV": 3.3}}, {"distance_Å": 0.9, "all_electrons_eV": 92.16, "VASP_eV": {"F and Re at 400 eV": 85.94, "F and Re_pv at 400 eV": 140.0, "F_h_GW and Re_sv_GW at 900 eV": 97.04}, "error_in_%": {"F and Re at 400 eV": -6.8, "F and Re_pv at 400 eV": 51.9, "F_h_GW and Re_sv_GW at 900 eV": 5.3}}, {"distance_Å": 1.0, "all_electrons_eV": 52.02, "VASP_eV": {"F and Re at 400 eV": 50.26, "F and Re_pv at 400 eV": 80.33, "F_h_GW and Re_sv_GW at 900 eV": 56.03}, "error_in_%": {"F and Re at 400 eV": -3.4, "F and Re_pv at 400 eV": 54.4, "F_h_GW and Re_sv_GW at 900 eV": 7.7}}, {"distance_Å": 1.1, "all_electrons_eV": 27.96, "VASP_eV": {"F and Re at 400 eV": 28.17, "F and Re_pv at 400 eV": 43.28, "F_h_GW and Re_sv_GW at 900 eV": 29.86}, "error_in_%": {"F and Re at 400 eV": 0.7, "F and Re_pv at 400 eV": 54.8, "F_h_GW and Re_sv_GW at 900 eV": 6.8}}, {"distance_Å": 1.2, "all_electrons_eV": 13.3, "VASP_eV": {"F and Re at 400 eV": 14.4, "F and Re_pv at 400 eV": 21.02, "F_h_GW and Re_sv_GW at 900 eV": 13.9}, "error_in_%": {"F and Re at 400 eV": 8.2, "F and Re_pv at 400 eV": 58.0, "F_h_GW and Re_sv_GW at 900 eV": 4.5}}, {"distance_Å": 1.3, "all_electrons_eV": 4.434, "VASP_eV": {"F and Re at 400 eV": 5.561, "F and Re_pv at 400 eV": 8.048, "F_h_GW and Re_sv_GW at 900 eV": 4.647}, "error_in_%": {"F and Re at 400 eV": 25.4, "F and Re_pv at 400 eV": 81.5, "F_h_GW and Re_sv_GW at 900 eV": 4.8}}, {"distance_Å": 1.4, "all_electrons_eV": -0.828, "VASP_eV": {"F and Re at 400 eV": -0.027, "F and Re_pv at 400 eV": 0.749, "F_h_GW and Re_sv_GW at 900 eV": -0.703}}, {"distance_Å": 1.5, "all_electrons_eV": -3.839, "VASP_eV": {"F and Re at 400 eV": -3.326, "F and Re_pv at 400 eV": -3.145, "F_h_GW and Re_sv_GW at 900 eV": -3.759}}, {"distance_Å": 1.6, "all_electrons_eV": -5.434, "VASP_eV": {"F and Re at 400 eV": -5.089, "F and Re_pv at 400 eV": -5.077, "F_h_GW and Re_sv_GW at 900 eV": -5.383}}, {"distance_Å": 1.8, "all_electrons_eV": -6.316, "VASP_eV": {"F and Re at 400 eV": -6.139, "F and Re_pv at 400 eV": -6.158, "F_h_GW and Re_sv_GW at 900 eV": -6.289}}, {"distance_Å": 2.0, "all_electrons_eV": -5.833, "VASP_eV": {"F and Re at 400 eV": -5.75, "F and Re_pv at 400 eV": -5.753, "F_h_GW and Re_sv_GW at 900 eV": -5.809}}]}, "run_times": ["a free atom's levels in PySCF, in r²SCAN and then Hartree–Fock, to choose its frozen core, 2 runs (1 atoms): 3 to 19 s each on 16 vCPUs (AMD EPYC).", "all-electron runs of a free atom in PySCF: a search of its configurations in r²SCAN, and then LDA, PBE0, ωB97M-V, Hartree–Fock, MP2 and CCSD(T), 2 runs (1 atoms): 6 to 132 s each on 16 vCPUs (AMD EPYC).", "all-electron runs of the pair at each distance in PySCF: a search of its configurations in r²SCAN, and then LDA, PBE0, ωB97M-V, Hartree–Fock, MP2 and CCSD(T) (2 atoms): 3,775 s on 32 vCPUs (Intel Xeon).", "a search of the pair's configurations, in all-electron Hartree–Fock in PySCF (2 atoms): 855 s on 16 vCPUs (AMD EPYC).", "all-electron runs of a free atom in PySCF, from each high-spin filling of its s and d orbitals: r²SCAN, LDA, PBE0, ωB97M-V, Hartree–Fock, MP2 and CCSD(T) (1 atoms): 314 s on 16 vCPUs (Intel Xeon).", "all-electron r²SCAN single points without spin in PySCF, of the pair and its atoms (2 atoms): 108 s on 16 vCPUs (AMD EPYC)."]}